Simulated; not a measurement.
{"formula": "C20H30Br2Th", "space_group": "Fmm2", "property": "spin–orbit splittings at the band edges", "method": {"name": "r²SCAN with spin–orbit coupling", "program": "dft", "known_error": "In our tests on 11 semiconductors with no atom heavier than tellurium, r²SCAN's split-off energies were typically 5% under the measured ones (in Carrier and Wei, arXiv:cond-mat/0403409), while its gaps are usually too narrow, and its spin splittings have had only one test against measurement (Sakano et al., arXiv:1205.3005)."}, "notes": ["The bands, and so the gap, were made self-consistent with spin–orbit coupling, with no atom moved.", "Coordinates of k are in the reciprocal axes of the conventional cell.", "The remaining notes are on the crystal's structure and ground state.", "In a crystal of molecules, the gap in r²SCAN+rVV10 was typically 35 to 45% narrower than by G₀W₀ in our tests."], "structure": {"cell": {"a": 14.859, "b": 17.413, "c": 8.083}, "sites": [["Th", "4a", 0, 0, -0.0017], ["C", "8c", 0, 0.1585, 0.0257], ["C", "8c", 0, 0.1895, 0.1984], ["C", "16e", 0.0479, 0.1136, 0.7725], ["C", "16e", 0.0773, 0.1418, 0.9285], ["C", "16e", 0.1076, 0.1001, 0.6268], ["C", "16e", 0.1727, 0.1609, 0.9692], ["H", "8c", 0, 0.2523, 0.1991], ["H", "16e", 0.0593, 0.1707, 0.2673], ["H", "16e", 0.0743, 0.0673, 0.5296], ["H", "16e", 0.1275, 0.1553, 0.5724], ["H", "16e", 0.1698, 0.0702, 0.6588], ["H", "16e", 0.1836, 0.1669, 0.1021], ["H", "16e", 0.1905, 0.2157, 0.9108], ["H", "16e", 0.22, 0.1178, 0.9234], ["Br", "8d", 0.1463, 0, 0.2214]], "relaxed_in": "r²SCAN+rVV10", "starting_structure": "a measured one from the Crystallography Open Database"}, "values": {"r²SCAN_gap_without_the_coupling_eV": 3.06, "r²SCAN_gap_with_the_coupling_eV": 3.02, "valence_top_at": "near k = (0.08, 0, 0.5)", "conduction_bottom_at": "near k = (0.29, 0.04, 0.29)", "valence_spin_splitting_meV": 3, "conduction_spin_splitting_meV": 17}, "ground_state": {"method": "r²SCAN+rVV10", "program": "dft", "energy_above_hull_meV_per_atom": 60, "magnetic_order": "none"}, "notes_on_the_results": {"notes": ["Without the coupling, neither edge is a threefold level that lies clear of the other bands, so no split-off energy is given.", "Spins at the valence edge: the band's two branches lie 2.7 meV apart. The edge is a valley away from the k-points at which time reversal makes them meet, so it has no linear coefficient. Of such points the band comes nearest to the edge at Γ, 14 meV lower, near which its branches part by 2αk, with α of 0.07 eV Å along [1 0 0], under 0.05 along [0 1 0], and next to nothing at right angles to both.", "Spins at the conduction edge: the band's two branches lie 17 meV apart, with their spins along [0 1 0]. The edge is a valley away from the k-points at which time reversal makes them meet, so it has no linear coefficient. Of such points the band comes nearest to the edge at Γ, 2.1 meV higher, near which its branches part by 2αk, with α of 0.09 eV Å along [1 0 0], under 0.05 along [0 1 0], and next to nothing at right angles to both."]}, "run_times": {"this_property": ["r²SCAN single point (53 atoms, 3×3×3 k-mesh): 33 s on 4 vCPUs (Intel Xeon).", "r²SCAN single point (53 atoms, 96 k-points): 11 s on 16 vCPUs (AMD EPYC).", "r²SCAN single point with band energies, 2 runs (53 atoms, 3×3×3 k-mesh): 10 s (bands at 37 k-points) and 13 s (bands at 53 k-points) on 16 vCPUs (AMD EPYC).", "r²SCAN+SOC single point with band energies (53 atoms, 3×3×3 k-mesh, with a search for the band edges over many further k-points): 50 s on 16 vCPUs (AMD EPYC).", "Together these used 25 vCPU-minutes."]}}